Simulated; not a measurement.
{"material": "amorphous Al₄₈La₂₃B₁₆Si₁₃ oxynitride with 31% N", "nominal_atomic_percent": {"Al": 20.38, "B": 6.79, "La": 9.77, "N": 17.84, "O": 39.7, "Si": 5.52}, "how_its_cells_were_made": "The learned potential PET-MAD-S 1.6 cooled 6 melts of about 100 atoms (starting temperature 3800 to 4200 K) at 100 to 110 K/ps, with its pressure corrected to DFT's, to 45% of their starting temperature, and then to 300 K in a few ps. VASP, in r²SCAN+rVV10 without spin, then relaxed each glass's atoms and volume at 0 K. Springs kept the hot anions from pairing. So fast a quench leaves more disorder than a real glass has, and the composition may really crystallise or unmix.", "caution": "Some of these results are doubtful; see the notes after them.", "cell": "Number 2 of 6. One cell's values scatter about the glass's.", "atoms_in_the_cell": {"Al": 20, "B": 7, "La": 9, "N": 18, "O": 39, "Si": 6}, "structure": {"method": "A learned potential's quench, last relaxed in r²SCAN+rVV10 by our DFT code.", "cubic_cell_side_angstrom": 10.832, "positions_angstrom": {"Al": [[7.42, 1.78, 8.72], [2.68, 5.77, 3.03], [9.06, 7.46, 10.3], [2.67, 4.44, 0.42], [10.28, 8.57, 7.8], [10.55, 3.44, 1.49], [1.58, 1.44, 5.68], [5.73, 0.96, 0.67], [9.6, 0.31, 6.32], [2.05, 4.37, 5.83], [8.82, 3.92, 9.65], [2.84, 10.18, 4.23], [3.9, 9.61, 1.02], [10.14, 5.38, 7.19], [1.53, 10.0, 9.68], [10.38, 6.33, 2.1], [1.48, 7.35, 0.76], [3.59, 7.31, 4.88], [7.61, 7.17, 3.62], [9.44, 8.98, 1.86]], "B": [[5.95, 10.51, 9.75], [7.42, 5.26, 5.91], [1.65, 9.9, 1.65], [6.67, 6.06, 10.23], [8.37, 0.1, 3.59], [4.27, 6.62, 0.29], [2.75, 10.36, 7.22]], "La": [[4.35, 7.94, 8.8], [0.24, 7.72, 4.79], [4.94, 4.02, 8.42], [3.62, 2.13, 3.01], [9.48, 0.29, 10.41], [7.02, 4.09, 1.36], [1.15, 2.9, 8.96], [9.69, 3.21, 4.69], [5.78, 0.42, 6.32]], "N": [[6.92, 0.67, 10.19], [2.09, 9.15, 0.42], [8.23, 0.11, 7.64], [2.91, 6.27, 0.12], [10.55, 7.01, 0.41], [4.74, 7.9, 0.91], [1.28, 6.79, 2.61], [0.24, 10.02, 2.07], [6.3, 8.45, 3.32], [7.98, 5.93, 10.25], [2.96, 0.34, 6.18], [6.08, 9.53, 8.76], [7.2, 6.52, 5.28], [2.82, 10.42, 2.34], [5.34, 5.86, 10.42], [2.65, 9.56, 8.26], [9.51, 0.48, 4.35], [9.3, 7.57, 3.09]], "O": [[8.64, 4.88, 6.36], [4.67, 10.62, 10.48], [5.49, 10.59, 1.93], [4.62, 10.36, 4.32], [1.02, 0.83, 9.93], [9.19, 2.2, 9.02], [10.78, 1.98, 2.52], [7.09, 3.49, 9.47], [2.71, 3.97, 7.36], [6.61, 6.2, 2.38], [10.7, 7.03, 7.13], [9.09, 3.32, 0.53], [10.18, 4.63, 8.74], [7.03, 8.84, 6.48], [2.42, 8.58, 4.79], [7.45, 3.63, 3.68], [2.07, 2.91, 4.83], [8.63, 8.95, 0.3], [2.69, 5.75, 4.91], [6.33, 4.37, 5.99], [7.71, 2.15, 5.75], [0.05, 1.61, 6.51], [3.35, 3.43, 10.01], [7.09, 0.07, 4.14], [1.03, 3.78, 0.43], [10.08, 4.66, 2.68], [1.31, 0.43, 4.22], [8.63, 8.23, 8.51], [10.38, 9.53, 6.34], [4.69, 7.81, 6.09], [10.81, 9.35, 9.24], [4.18, 6.79, 3.28], [5.36, 2.44, 1.46], [5.23, 2.35, 4.69], [6.02, 6.6, 7.77], [5.8, 1.93, 7.89], [3.12, 4.29, 2.19], [0.33, 4.7, 5.92], [8.5, 10.53, 2.3]], "Si": [[5.45, 7.38, 2.35], [6.63, 3.08, 4.98], [5.91, 10.04, 3.37], [10.82, 0.48, 3.2], [6.26, 7.39, 6.37], [7.58, 9.4, 7.95]]}}, "density": {"method": "The volume that VASP's r²SCAN+rVV10 gave after the learned potential's quench.", "known_error": "It was 4% from the measured density (root mean square) in 45 oxide glasses and dense films.", "g_per_cm3": 3.8}, "thermal_conductivity": {"method": "Calculated by the harmonic theory of Allen and Feldman, in r²SCAN+rVV10 without spin, by our plane-wave PAW DFT code. That relaxed the cell's atoms again at its volume, to 0.003 eV/Å, and found its force constants by perturbation theory, at 500 eV and Γ. They were interpolated to 4×4×4 wavevectors, with the long-ranged forces of the Born charges. A mode's diffusivity sums its couplings to the others by the heat flux, and we gave that sum's delta function a Gaussian's standard deviation of 1.4 meV, which is four spacings of the lower half of the modes. The modes have Bose–Einstein statistics, and the structure is frozen at every temperature. Anharmonicity, the long free paths of sound waves, any electrons' heat and a film's interfaces are left out.", "known_error": "It usually reads low, and it failed its check on films. For about 55 bulk oxide glasses at room temperature, it gave a median 0.8 of the measured value, and 0.65 to 1.1 for eight in ten. About a quarter of those were measured as diffusivities, which we multiplied by our own heat capacities. For 19 oxide and nitride films the median was 0.8 too, but that range was 0.5 to 1.6, and it predicted the changes between one laboratory's films no better than assuming none. In–Zn and In–Ga–Zn oxides read 0.45 to 0.75, and no oxide of Hf or Zr could be checked. Other temperatures are nearly unchecked, and the cold values can be much lower still, as Si₃N₄'s was at 100 K.", "at_300_k_w_per_m_k": 0.836, "along_x_y_and_z_at_300_k_w_per_m_k": [0.908, 0.85, 0.75], "by_temperature_w_per_m_k": {"100 K": 0.379, "150 K": 0.554, "200 K": 0.68, "250 K": 0.771, "300 K": 0.836, "400 K": 0.92, "500 K": 0.969, "600 K": 0.999}}, "dielectric_response": {"method": "Perturbation theory in r²SCAN+rVV10 by our DFT code, on a shifted 2×2×2 mesh, with the ions' part from the harmonic modes at Γ. One soft mode can dominate that part in a cell.", "known_error": "These weren't themselves checked against measurements. In 356 oxide cells both constants were a median 2% above those of a method in VASP, whose static constant erred by about 25% against measured oxides. That one was 1.6 to 1.8 times too high for five of nine films with much La or Zr, and only 0.4 to 0.6 of the four highest measured constants, those of Nb₂O₅, SrTa₂O₆, LaLuO₃ and a bismuth borate.", "electronic_dielectric_constant": 3.45, "static_dielectric_constant": 11.0, "mean_born_charges_e": {"Al": 2.69, "B": 1.83, "La": 3.98, "N": -2.27, "O": -2.05, "Si": 3.11}}, "notes_on_the_results": {"caution": ["In this cell, as last relaxed in r²SCAN+rVV10 by our DFT code, boron has only two neighbours within 2 Å at 2 of 7 sites. The learned potential's fast quench often leaves such atoms, which a real glass needn't have. In r²SCAN+rVV10, cells with them typically have a harmonic mode at 1,800 to 2,100 cm⁻¹, which cells without them lack."]}, "run_times": ["r²SCAN+rVV10 relaxation, perturbation theory with a field and Allen–Feldman sums in our DFT code (99 atoms): 433 s on 16 vCPUs (AMD EPYC)."]}